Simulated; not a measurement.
{"formula": "ZnCoF4", "space_group": "C2/c", "property": "electric field gradients and quadrupole couplings", "method": {"name": "r²SCAN+U (U = 2.3 eV on Co)", "program": "dft", "known_error": "In our tests on 74 crystals, none a known magnet or with a U, 83 quadrupole couplings lay typically 10% from the measured ones, but small ones can be far off, and in four salts with nearly degenerate d orbitals Fe's Mössbauer splittings were mostly 1.6 to 3 times too large."}, "notes": ["The gradients are for atoms at rest. Vzz is the tensor's principal value of largest size. A coupling is the size of eQVzz/h, for the isotope's tabulated quadrupole moment Q (Stone, IAEA, INDC(NDS)-0833, 2021). A site's number counts its element's sites in the structure's order.", "The gradients are those of the magnetic state, whose order, uneven filling of the orbitals or slight distortion can give a site a gradient or an asymmetry that the structure's symmetry forbids. Where it makes a site's atoms differ, the largest is given. An NQR line leaves out the hyperfine field of that order, which would split it.", "The remaining notes are on the crystal's structure and ground state.", "In our tests on five chlorides and bromides, the gap in r²SCAN with a U was up to 1.5 eV too narrow. We have tested no fluoride, whose gap may be several eV too narrow.", "r²SCAN+U can choose the wrong magnetic order, or give one to a crystal that really has none."], "caution": "Some of these results are doubtful; see the notes after them.", "structure": {"cell": {"a": 10.962, "b": 5.178, "c": 5.006, "beta": 112.91}, "sites": [["Zn", "4e", 0, 0.2149, 0.25], ["Co", "4c", 0.25, 0.25, 0], ["F", "8f", 0.1134, 0.0735, 0.6562], ["F", "8f", 0.1383, 0.4285, 0.2032]], "relaxed_in": "r²SCAN+U (U = 2.3 eV on Co)", "starting_structure": "a calculated one from the Alexandria database"}, "values": {"sites": {"Zn": {"Vzz_1e21_V_per_m2": -3.5, "asymmetry": 0.49, "isotope": "67Zn", "quadrupole_coupling_size_MHz": 10.3, "highest_NQR_line_MHz": 2.97}, "Co": {"Vzz_1e21_V_per_m2": 6.43, "asymmetry": 0.42, "Vzz_axis": "at 79° to its shortest bond (to F)", "isotope": "59Co", "quadrupole_coupling_size_MHz": 65.3, "highest_NQR_line_MHz": 13.7}, "F1": {"Vzz_1e21_V_per_m2": -4.75, "asymmetry": 0.91}, "F2": {"Vzz_1e21_V_per_m2": -7.2, "asymmetry": 0.59}}}, "ground_state": {"method": "r²SCAN+U", "program": "dft", "energy_above_hull_meV_per_atom": 68, "magnetic_order": "antiferromagnetic"}, "notes_on_the_results": {"notes": ["By Löwdin's projections, Co's d orbitals hold 7.17 electrons, and dxy + dx²−y² − (dxz + dyz)/2 − dz² is +0.03, with z along the axis of Vzz. These counts move charge from anions to cations, so they compare only between sites with like neighbours, and to about 0.03 electron. A positive imbalance makes Vzz more positive, but uneven p orbitals, which aren't counted, often outweigh it.", "Where the asymmetry is near 1, Vzz's sign and axis say little.", "The remaining notes are on the crystal's structure and ground state.", "The crystal's relaxation moved far from the starting structure.", "Another structure of this formula, one from Alexandria in space group P2_1/c, lies 68 meV per atom below the crystal.", "The electrons with a U may settle in several states, and this is the lowest that a search found in this cell."]}, "run_times": {"this_property": ["r²SCAN+U single point with electric field gradients (24 atoms, 150 k-points, spin-polarised): 26 s on 16 vCPUs (AMD EPYC).", "r²SCAN+U single point (24 atoms, 150 k-points, spin-polarised): 26 s on 16 vCPUs (AMD EPYC).", "Together these used 14 vCPU-minutes."]}}